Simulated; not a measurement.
{"formula": "FePd2Te6", "space_group": "C2/m", "property": "relaxed structure and formation energy", "method": {"name": "r²SCAN+rVV10", "program": "dft", "known_error": "On layered crystals in our tests, it missed measured formation enthalpies by 0.08 eV per atom and volumes by 1.9% on average. Its competing phases and elements may have used any of our builds. Put on one zero, their energies agreed within 0.13 meV per atom in nine of ten, but about one magnetic run in fifty ended in another state."}, "notes": ["A learned potential took the relaxation's first steps, and DFT finished it. No distortion of lower symmetry was looked for, except any that an order of spins or orbitals brings, so the crystal may be unstable against one.", "The values with spin–orbit coupling rest on a further run, with no atom moved and the spins started along c. All the others leave it out.", "The hull is built from a list of measured and predicted phases of these elements, in the same method. Most of those were relaxed by a learned potential and then loosely by DFT, which in a few left the potential's cell as it was.", "In our tests the cohesive energies of 22 transition metals missed by 0.4 eV per atom on average, and a compound carries its elements' errors in proportion.", "The states at the Fermi level are averaged over about 0.1 eV.", "A label such as Te1 counts that element's sites, in the structure's order.", "Our list of phases has no other structure of this formula, so none was compared.", "r²SCAN+rVV10 can give a metal moments that are too large, or that the real one lacks, and can choose the wrong order."], "values": {"formation_energy_eV_per_atom": -0.237, "energy_above_hull_meV_per_atom": 30, "cohesive_energy_eV_per_atom": 3.44, "band_gap_eV": 0.0, "states_at_fermi_level_per_eV_per_atom": 0.5, "unenhanced_sommerfeld_coefficient_mJ_per_K2_per_mol_of_atoms": 1.19, "density_g_per_cm3": 7.77, "volume_Å3_per_atom": 24.55, "magnetic_order": "antiferromagnetic", "kind_of_order_is_decided_in_this_method": true, "net_moment_μB_per_formula_unit": 0.0, "formation_energy_with_spin_orbit_eV_per_atom": -0.234, "band_gap_with_spin_orbit_eV": 0.0, "states_at_fermi_level_with_spin_orbit_per_eV_per_atom": 0.51, "dimensions_of_bonding": 2, "is_polar": false, "nearest_neighbours_Å": {"Fe–Te": 2.65, "Pd–Te": 2.7}, "neighbours": {"Fe": "6 Te (2 at 2.65 and 4 at 2.67 Å) [FeTe₆ octahedron, angles 83 to 97°]", "Pd": "6 Te (2 at 2.70 and 4 at 2.71 Å) [PdTe₆ octahedron, angles 83 to 96°]", "Te1": "3 Pd (2 at 2.70 and 1 at 2.71 Å)", "Te2": "1 Fe at 2.65 Å and 2 Pd at 2.71 Å", "Te3": "2 Fe at 2.67 Å and 1 Pd at 2.71 Å"}, "shortest_distances_of_other_pairs_Å": {"Fe–Pd": 3.99}, "lowest_mixture_of_other_formulas": [{"formula": "PdTe2", "space_group": "P-3m1", "share_of_atoms": 0.667, "formation_energy_eV_per_atom": -0.349, "structure_is_from": "the Materials Project"}, {"formula": "FeTe2", "space_group": "Pnnm", "share_of_atoms": 0.333, "formation_energy_eV_per_atom": -0.103, "structure_is_from": "the Materials Project"}], "energy_above_that_mixture_meV_per_atom": 30}, "structure": {"cell": {"a": 12.72, "b": 4.001, "c": 8.708, "beta": 94.35}, "sites": [["Fe", "2a", 0, 0, 0], ["Pd", "4i", 0.3343, 0, 0.668], ["Te", "4i", 0.1353, 0, 0.5324], ["Te", "4i", 0.195, 0, 0.1304], ["Te", "4i", 0.4673, 0, 0.1942]], "relaxed_in": "r²SCAN+rVV10", "before_relaxation": {"source": "a calculated one from the Alexandria database", "space_group": "C2/m", "cell": {"a": 12.836, "b": 3.971, "c": 8.751, "beta": 94.19}, "sites": [["Fe", "2a", 0, 0, 0], ["Pd", "4i", 0.3345, 0, 0.6701], ["Te", "4i", 0.1357, 0, 0.5327], ["Te", "4i", 0.1877, 0, 0.1215], ["Te", "4i", 0.4704, 0, 0.1836]]}}, "notes_on_the_results": {"notes": ["Through its 6 Te, Fe shares edges with 2 Fe and 4 Pd. Through its 6 Te, Pd shares edges with 2 Fe and 4 Pd.", "The strongest bonds, judged by their lengths, form layers, and the shortest contact between those is Te–Te at 3.41 Å.", "The formation energy is relative to ferromagnetic bcc Fe, fcc Pd (ferromagnetic in r²SCAN+rVV10, unlike the real metal; the moments lower that metal by about 10 meV per Pd atom) and trigonal Te."]}, "run_times": {"relaxation_and_ground_state": ["The learned potential PET-OMat, first guess at the structure, which DFT may not use (9 atoms): 11 s on 4 vCPUs (AMD EPYC).", "r²SCAN+rVV10 single point (9 atoms, 48 k-points, spin-polarised): 21 s on 4 vCPUs (AMD EPYC).", "r²SCAN+rVV10 single point, 11 runs (light settings): from 8 s (9 atoms, 240 k-points) to 55 s (18 atoms, 120 k-points, spin-polarised) on 16 vCPUs (AMD EPYC), summing to 5.5 min.", "r²SCAN+rVV10 relaxation, 6 runs: from 23 s (9 atoms, 200 k-points, 9 steps) to 2.1 min (18 atoms, 240 k-points, spin-polarised, 5 steps) on 16 vCPUs (AMD EPYC), summing to 7.0 min.", "r²SCAN+rVV10 single point with band energies (18 atoms, 240 k-points, bands at 274 k-points, spin-polarised): 3.7 min on 16 vCPUs (AMD EPYC).", "r²SCAN+rVV10 single point with density of states (18 atoms, 48 k-points, 384-point k-mesh for the density of states, spin-polarised): 93 s on 16 vCPUs (AMD EPYC).", "r²SCAN+rVV10+SOC single point with density of states (18 atoms, 48 k-points, 384-point k-mesh for the density of states): 5.1 min on 16 vCPUs (AMD EPYC).", "Together these used 6.1 vCPU-hours."]}}